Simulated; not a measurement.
{"subject": "Diffusion of one Bi adatom at an A step (with a square microfacet) of Pt(111)", "series": ["Adatoms at an A step (with a square microfacet) of Pt(111), in which the adatom changes", "Bi adatoms at an A step (with a square microfacet) of metals' close-packed faces, in which the substrate's metal changes"], "substrate": "The cell has Pt₈₀ and one adatom, in 11.08 × 11.42 Å at 90°, and is 24.5 Å high. It was cut from the fcc crystal (a = 3.918 Å in PBEsol), with close-packed rows along x, and its lowest 40 atoms are held. The slab is the vicinal (3 2 2) face, whose straight steps have no kinks and lie only four or five rows apart. The clean slab was relaxed in each semilocal method, also from one random shake, which found nothing lower by over 0.02 eV. No other reconstruction was tried, whatever the real face does.", "method": {"PBEsol": "Plane-wave PAW in the DFT code, with a cutoff of 420 eV (the middle of a smooth one), 3 × 3 k-points centred on Γ, Gaussian smearing of 0.15 eV extrapolated to zero, and a dipole correction. Sites and saddles were run without spin, unless a test of each found a lower magnetic state. Each site and saddle is converged to 0.03 eV/Å on DFT's own forces, and each saddle's DFT curvature along its path is negative or nearly zero, unless a doubt says otherwise. Forces had an SCF tolerance of 1e-6 eV an atom, which is looser than the default. Each energy had the default, and the program's search for lower electronic states. In a magnetic slab that search keeps the order of the slab's moments.", "r²SCAN+rVV10": "Converged in the same way at its own lattice constant (+0.2%), with a cutoff of 570 eV. Its points began at PBEsol's, and it had no search of its own for other sites or paths.", "RPBE": "Converged in the same way at its own lattice constant (+1.9%), with a cutoff of 420 eV. Its points began at PBEsol's, and it had no search of its own for other sites or paths.", "search": "The learned potential PET-MAD-S v1.6.0, corrected to this case's 33 PBEsol points, proposed the structures. From 19 unlike places it found 7 sites and traced 4 paths between sites, and 5 exchanges with one surface atom, of which DFT followed the lowest if it came within about 0.6 eV of the hops. Every energy here is DFT's, but which sites a saddle joins, and the stability of each point in other directions, rest on that corrected potential.", "left_out": "The energies have no zero-point or thermal part, and no spin–orbit coupling. The cell is neutral, and the surface has no defects but those named."}, "known_errors": ["Against 5 measured barriers along steps, r²SCAN+rVV10's median error is 35% (0.27 eV), and against 10 measured Ehrlich–Schwoebel barriers it is 0.15 eV (120% of their mean size), with 0.68 eV the worst. PBEsol's are 39% and 136%, and RPBE's 30% and 98%. Always guessing the median measured value would err by 18% and 0.05 eV (44%), so both miss our marks. It was noticed afterwards that one measured descent probably counts from a trap at the step's brink. Counted so, r²SCAN+rVV10's median error falls to 0.10 eV (85%), which still misses. Real steps have kinks, at which descent can be easier. On flat faces, mostly of metals, r²SCAN+rVV10's barriers have a median error of 26% against 87 measurements, which misses our mark of 20%.", "Against 26 measured adsorption energies of metal atoms, nearly all on metals, r²SCAN+rVV10's median error is 26% (0.53 eV; always guessing the measured median gives 15%), and it binds too strongly in 21. That misses our mark of 10%.", "A harder search from other starts, begun on another potential, was made for 7 random cases of this sort (1 slower one had not ended, and may do worse). It changed none of 27 barriers by over 0.03 eV, and 1 more had a value in only one of the searches. Rearranged structures are only met by chance, and it met one over 0.1 eV below the usual search's lowest in none of those cases.", "In 4 random cases at steps, one more layer with a finer k-mesh and more vacuum changed barriers by a mean of 0.02 eV (4% of their mean size) and at most 0.05 eV, and adsorption energies by a mean of 0.01 eV (1% or less of their mean size) and at most 0.01 eV. It changed one case's Ehrlich–Schwoebel barriers by more, from +0.09 to -0.06 eV by a hop, and from -0.07 to -0.16 by exchange. Wider terraces weren't tried. "], "meanings": "An adsorption energy is from the clean slab and the free atom, and is negative where the atom binds. The terrace's hop runs along the step, between the first and second rows behind the edge's own. A barrier for descending counts from the lowest site at the brink, or from the terrace's if the brink has none. An Ehrlich–Schwoebel barrier is the descent's saddle less that of the terrace's hop. In an exchange the adatom takes the place of an atom of the edge, and pushes it out to the step's foot. Exchange on the terrace and along the foot isn't covered, though on some (100) faces it is the terrace's easier move.", "doubts": ["Some of these results are doubtful; see the notes after them."], "energies_eV": {"barrier for hopping on the terrace": {"PBEsol": 0.222, "r²SCAN+rVV10": 0.244, "RPBE": 0.212}, "barrier for hopping along the step's foot": {"PBEsol": 0.54, "r²SCAN+rVV10": 0.528, "RPBE": 0.489}, "barrier for descending by a hop": {"PBEsol": 0.561, "r²SCAN+rVV10": 0.564, "RPBE": 0.498}, "Ehrlich–Schwoebel barrier, by a hop": {"PBEsol": 0.206, "RPBE": 0.159}, "barrier for descending by exchange": {"PBEsol": 0.664, "r²SCAN+rVV10": 0.61, "RPBE": 0.532}, "Ehrlich–Schwoebel barrier, by exchange": {"PBEsol": 0.308, "RPBE": 0.192}, "energy at the step's foot, from the terrace": {"PBEsol": -0.791, "RPBE": -0.606}, "adsorption energy at the step's foot": {"PBEsol": -5.493, "r²SCAN+rVV10": -5.207, "RPBE": -4.325}}, "agreement_between_methods": ["The barrier for hopping along the step's foot spans 0.051 eV among these 3 methods, or 10% of their mean size.", "The adsorption energy at the step's foot spans 1.168 eV among these 3 methods, or 23% of their mean size.", "Of descent by a hop and descent by exchange, descent by a hop is lower in PBEsol, r²SCAN+rVV10 and RPBE.", "They agree on the sign of each energy that more than one of them gives."], "rates_per_second": {"about": "At 25, 100, 250 and 400 °C, for crossing one copy of that saddle from the site that its barrier counts from, by transition-state theory with no tunnelling or recrossing. Every method takes PBEsol's prefactors, which treat the adatom alone, on a held slab, as a quantum harmonic oscillator. The prefactors haven't been checked against measurements, and an error of 0.1 eV in a barrier changes a rate 49-fold at 25 °C and 5.6-fold at 400 °C.", "hopping on the terrace": {"prefactor": "1.6e12, 1.6e12, 1.6e12, 1.6e12 (from vibrations of 2.0, 2.1 and 4.3 THz at the site, and 2.6 and 4.3 THz across the saddle)", "PBEsol": "2.9e8, 1.6e9, 1.2e10, 3.5e10", "r²SCAN+rVV10": "1.2e8, 8.2e8, 7.3e9, 2.4e10", "RPBE": "4.2e8, 2.2e9, 1.5e10, 4.2e10", "fastest_over_slowest": "3.5, 2.7, 2, 1.7"}, "hopping along the step's foot": {"prefactor": "2.0e12, 2.0e12, 2.0e12, 2.0e12 (from vibrations of 2.1, 2.3 and 3.5 THz at the site, and 2.1 and 3.8 THz across the saddle)", "PBEsol": "1.5e3, 1.0e5, 1.3e7, 1.8e8", "r²SCAN+rVV10": "2.4e3, 1.5e5, 1.7e7, 2.2e8", "RPBE": "1.1e4, 5.0e5, 3.9e7, 4.4e8", "fastest_over_slowest": "7.3, 4.9, 3.1, 2.4"}, "descending by a hop": {"prefactor": "1.5e12, 1.5e12, 1.5e12, 1.5e12 (from vibrations of 1.9, 2.1 and 4.2 THz at the site, and 2.6 and 4.2 THz across the saddle)", "PBEsol": "4.9e2, 3.9e4, 5.8e6, 9.3e7", "r²SCAN+rVV10": "4.3e2, 3.6e4, 5.4e6, 8.8e7", "RPBE": "5.6e3, 2.8e5, 2.4e7, 2.8e8", "fastest_over_slowest": "13, 7.8, 4.3, 3.1"}, "descending by exchange": {"prefactor": "1.6e12, 1.6e12, 1.6e12, 1.6e12 (assumed to be that for hopping on the terrace, so these rates may be tenfold off or more)", "PBEsol": "9.7e0, 1.8e3, 6.5e5, 1.7e7", "r²SCAN+rVV10": "8.0e1, 9.4e3, 2.2e6, 4.4e7", "RPBE": "1.7e3, 1.1e5, 1.2e7, 1.7e8", "fastest_over_slowest": "1.7e2, 61, 19, 9.7"}}, "sites_and_saddles_in_PBEsol": {"terrace site": {"nearest_neighbours_A": "3 Pt at 2.65", "distance_beyond_the_edge's_row_A": -3.84, "height_over_the_edge's_row_A": 2.28, "most_displaced_atom_of_the_slab": "Pt, by 0.13 Å", "adatom's_Bader_charge_e": 0.78, "adatom's_Hirshfeld_moment_muB": 0.0, "change_in_the_work_function_eV": -0.65, "atoms_around_the_adatom_A": "Bi 0.00 0.00 0.00; Pt -1.45 0.35 -2.19; Pt 1.45 0.35 -2.19; Pt 0.00 -2.02 -1.71; Pt 0.00 2.64 -2.67; Pt -2.80 -1.98 -1.78; Pt 2.80 -1.98 -1.78"}, "saddle on the terrace": {"energy_over_the_terrace_site_eV": 0.222, "nearest_neighbours_A": "1 Pt at 2.59, 1 Pt at 2.60, 1 Pt at 3.07, 1 Pt at 3.08", "distance_beyond_the_edge's_row_A": -3.41, "height_over_the_edge's_row_A": 2.26, "most_displaced_atom_of_the_slab": "Pt, by 0.18 Å", "adatom's_Bader_charge_e": 0.78, "adatom's_Hirshfeld_moment_muB": 0.0, "change_in_the_work_function_eV": -0.66, "adatom's_rough_share_of_the_motion_along_the_path": 0.9, "atoms_around_the_adatom_A": "Bi 0.00 0.00 0.00; Pt 0.74 -1.66 -1.85; Pt -0.76 0.84 -2.34; Pt -2.07 -1.49 -1.71; Pt 2.05 0.75 -2.17; Pt 0.68 3.08 -2.74; Pt -0.72 -3.87 -1.53"}, "site at the brink": {"energy_over_the_terrace_site_eV": -0.134, "nearest_neighbours_A": "2 Pt at 2.65, 1 Pt at 2.68", "distance_beyond_the_edge's_row_A": -0.51, "height_over_the_edge's_row_A": 2.19, "most_displaced_atom_of_the_slab": "Pt, by 0.14 Å", "adatom's_Bader_charge_e": 0.7, "adatom's_Hirshfeld_moment_muB": 0.0, "change_in_the_work_function_eV": -0.63, "atoms_around_the_adatom_A": "Bi 0.00 0.00 0.00; Pt 1.44 -1.04 -1.97; Pt -1.44 -1.04 -1.97; Pt 0.00 1.38 -2.30; Pt 2.78 1.32 -2.37; Pt -2.79 1.32 -2.37"}, "saddle of the descent by a hop": {"energy_over_the_terrace_site_eV": 0.428, "nearest_neighbours_A": "2 Pt at 2.57", "distance_beyond_the_edge's_row_A": 1.24, "height_over_the_edge's_row_A": 1.84, "most_displaced_atom_of_the_slab": "Pt, by 0.17 Å", "adatom's_Bader_charge_e": 0.68, "adatom's_Hirshfeld_moment_muB": 0.0, "change_in_the_work_function_eV": -0.69, "adatom's_rough_share_of_the_motion_along_the_path": 0.98, "atoms_around_the_adatom_A": "Bi 0.00 0.00 0.00; Pt 1.48 0.75 -1.96; Pt -1.48 0.75 -1.96; Pt 0.00 3.08 -2.38; Pt 1.39 -1.45 -3.61; Pt -1.39 -1.45 -3.61"}, "saddle of the descent by exchange": {"energy_over_the_terrace_site_eV": 0.53, "nearest_neighbours_A": "1 Pt at 2.60, 1 Pt at 2.66, 1 Pt at 2.82, 1 Pt at 2.99", "distance_beyond_the_edge's_row_A": -0.38, "height_over_the_edge's_row_A": 1.64, "most_displaced_atom_of_the_slab": "Pt, by 1.50 Å, with its neighbours 2 Pt at 2.52, 1 Bi at 2.60, 1 Pt at 2.79, 1 Pt at 2.89 Å", "adatom's_Bader_charge_e": 0.72, "adatom's_Hirshfeld_moment_muB": 0.0, "change_in_the_work_function_eV": -0.47, "adatom's_rough_share_of_the_motion_along_the_path": 0.31, "atoms_around_the_adatom_A": "Bi 0.00 0.00 0.00; Pt -1.27 -1.91 -1.23; Pt 0.93 1.59 -1.91; Pt 2.31 -0.74 -1.46; Pt -1.85 1.50 -1.82; Pt -3.48 -0.72 -1.44; Pt 0.87 -0.67 -3.69; Pt -1.83 -0.67 -3.67"}, "site at the step's foot": {"energy_over_the_terrace_site_eV": -0.791, "nearest_neighbours_A": "2 Pt at 2.77, 2 Pt at 2.80, 1 Pt at 2.89", "distance_beyond_the_edge's_row_A": 2.48, "height_over_the_edge's_row_A": 0.25, "most_displaced_atom_of_the_slab": "Pt, by 0.12 Å", "adatom's_Bader_charge_e": 0.8, "adatom's_Hirshfeld_moment_muB": 0.0, "change_in_the_work_function_eV": -0.39, "atoms_around_the_adatom_A": "Bi 0.00 0.00 0.00; Pt 1.45 0.07 -2.35; Pt -1.45 0.07 -2.35; Pt -1.41 2.32 -0.68; Pt 1.41 2.32 -0.68; Pt 0.00 -2.23 -1.83; Pt 0.00 2.43 -2.99; Pt -2.80 -2.25 -1.92; Pt 2.80 -2.25 -1.92"}, "saddle along the step's foot": {"energy_over_the_terrace_site_eV": -0.251, "nearest_neighbours_A": "1 Pt at 2.63, 1 Pt at 2.74, 1 Pt at 2.85, 1 Pt at 3.03", "distance_beyond_the_edge's_row_A": 2.99, "height_over_the_edge's_row_A": 0.16, "most_displaced_atom_of_the_slab": "Pt, by 0.23 Å", "adatom's_Bader_charge_e": 0.82, "adatom's_Hirshfeld_moment_muB": 0.0, "change_in_the_work_function_eV": -0.42, "adatom's_rough_share_of_the_motion_along_the_path": 0.93, "atoms_around_the_adatom_A": "Bi 0.00 0.00 0.00; Pt 0.43 0.62 -2.53; Pt -1.03 -1.73 -1.85; Pt 0.40 2.73 -0.70; Pt 1.77 -1.68 -1.80; Pt -2.41 0.59 -2.29; Pt -2.38 2.80 -0.72; Pt 3.21 0.59 -2.30"}}, "clean_surface": {"work_function_eV": {"PBEsol": 5.7, "r²SCAN+rVV10": 5.69, "RPBE": 5.43}, "largest_Hirshfeld_moment_of_an_atom_muB": {"PBEsol": 0.0, "r²SCAN+rVV10": 0.25, "RPBE": 0.0}}, "free_atom": {"moment_muB": {"PBEsol": 3.0, "r²SCAN+rVV10": 3.0, "RPBE": 3.0}}, "notes_on_the_results": {"doubts": ["The clean slab is magnetic in r²SCAN+rVV10 (up to 0.25 μB on an atom), but not in PBEsol and RPBE. That magnetism may be an error of the functional, which its values then carry."]}, "run_times": ["r²SCAN+rVV10 relaxation of a bulk metal in the DFT code (1 atoms): 10 s on 8 vCPUs (AMD EPYC).", "r²SCAN+rVV10 relaxation of a clean slab (80 atoms): 2,640 s on 16 vCPUs (AMD EPYC).", "PBEsol relaxation of a bulk metal in the DFT code (1 atoms): 7 s on 8 vCPUs (AMD EPYC).", "PBEsol relaxation of a clean slab, 2 runs (80 atoms): 131 to 319 s each on 16 vCPUs (AMD EPYC).", "search for sites and paths on the learned potential PET-MAD-S v1.6.0 (81 atoms): 496 s on 8 vCPUs (AMD EPYC).", "PBEsol single points that steer the search in the DFT code, 4 runs (81 atoms): 13 to 20 s each on one H100.", "search for sites and paths on the learned potential PET-MAD-S v1.6.0, corrected to the DFT points so far, 3 runs (81 atoms): 427 to 640 s each on 8 vCPUs (AMD EPYC).", "PBEsol points that settle a minimum, and its search for lower states, in the DFT code, 5 runs (81 atoms): 33 to 45 s each on one H100.", "PBEsol points that settle a saddle, and its search for lower states, in the DFT code, 4 runs (81 atoms): 39 to 45 s each on one H100.", "PBEsol single point of a clean slab, with the search for lower states, in the DFT code (80 atoms): 296 s on 16 vCPUs (AMD EPYC).", "PBEsol states of a free atom in the DFT code (1 atoms): 13 s on 8 vCPUs (AMD EPYC).", "PBEsol single points for the adatom's vibrations in the DFT code, 6 runs (81 atoms): 20 to 28 s each on one H100.", "r²SCAN+rVV10 single point of a clean slab, with the search for lower states, in the DFT code (80 atoms): 978 s on 16 vCPUs (AMD EPYC).", "r²SCAN+rVV10 states of a free atom in the DFT code (1 atoms): 66 s on 8 vCPUs (AMD EPYC).", "r²SCAN+rVV10 points that settle a minimum, and its search for lower states, in the DFT code, 3 runs (81 atoms): 58 to 76 s each on one H100.", "r²SCAN+rVV10 points that settle a saddle, and its search for lower states, in the DFT code, 4 runs (81 atoms): 68 to 126 s each on one H100.", "RPBE relaxation of a bulk metal in the DFT code (1 atoms): 8 s on 8 vCPUs (AMD EPYC).", "RPBE relaxation of a clean slab, 2 runs (80 atoms): 104 to 449 s each on 16 vCPUs (AMD EPYC).", "RPBE single point of a clean slab, with the search for lower states, in the DFT code (80 atoms): 444 s on 16 vCPUs (AMD EPYC).", "RPBE states of a free atom in the DFT code (1 atoms): 14 s on 8 vCPUs (AMD EPYC).", "RPBE points that settle a minimum, and its search for lower states, in the DFT code, 3 runs (81 atoms): 31 to 53 s each on one H100.", "RPBE points that settle a saddle, and its search for lower states, in the DFT code, 4 runs (81 atoms): 37 to 50 s each on one H100."]}